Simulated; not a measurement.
{"formula": "NdCrB4", "space_group": "Pbam", "property": "magnetic ground state among collinear orders", "method": {"name": "r²SCAN", "program": "our DFT code", "known_error": "On metals of V to Ni other than oxides and halides in our tests, it told rightly whether a magnet has a net moment or is an antiferromagnet in 82 of 96, made strong magnets' net moments 14% too large on average, and gave moments to 13 of 22 that have no magnetic order. Its competing phases and elements may have used one too. Put on one zero, their energies agreed within 0.13 meV per atom in nine of ten, but about one magnetic run in fifty ended in another state."}, "notes": ["The moments are spins alone, and a site's is that within a sphere whose radius is about 0.4 of its atom's shortest bond.", "A label such as B1 counts that element's sites, in the structure's order.", "Nd is calculated as trivalent, with its 4f electrons held in the core, so their moment and levels are left out. Its PAW file is pslibrary's, regenerated with an added f projector that was set by agreement with VASP.", "r²SCAN can give a metal moments that are too large, or that the real one lacks, and can choose the wrong order."], "caution": "Some of these results are doubtful; see the notes after them.", "values": {"magnetic_order_without_4f_moments": "antiferromagnetic", "kind_of_order_is_decided_in_this_method": true, "net_moment_without_4f_moments_μB_per_formula_unit": 0.0, "site_moments_without_4f_moments_μB": {"Cr": [1.84, -1.84], "B1": [0.03, -0.03], "B3": [0.03, -0.03], "B4": [0.04, -0.04]}, "list_of_orders": [{"order": "the ground state's order (spins opposed in all of the Cr–Cr pairs at 2.38 Å, none at 3.54 Å, all at 4.95 Å and all at 5.00 Å)", "energy_meV_per_magnetic_atom": -246}, {"order": "spins opposed in all of the Cr–Cr pairs at 2.38 Å, none at 3.54 Å, all at 4.95 Å and none at 5.00 Å", "energy_meV_per_magnetic_atom": -187}, {"order": "spins opposed in all of the Cr–Cr pairs at 2.38 Å, none at 3.54 Å, none at 4.95 Å and half at 5.00 Å", "energy_meV_per_magnetic_atom": -184}, {"order": "spins opposed in half of the Cr–Cr pairs at 2.38 Å, none at 3.54 Å, half at 4.95 Å and half at 5.00 Å (0.3 to 1.7 μB on Cr)", "energy_meV_per_magnetic_atom": -115}, {"order": "parallel spins (0.8 μB on Cr)", "energy_meV_per_magnetic_atom": 0}]}, "structure": {"cell": {"a": 6.056, "b": 11.718, "c": 3.564}, "sites": [["Nd", "4g", 0.1221, 0.1516, 0], ["Cr", "4g", 0.1245, 0.4179, 0], ["B", "4h", 0.0252, 0.6882, 0.5], ["B", "4h", 0.1113, 0.5452, 0.5], ["B", "4h", 0.1419, 0.9672, 0.5], ["B", "4h", 0.2227, 0.8171, 0.5]], "relaxed_in": "r²SCAN", "starting_structure": "a calculated one from the Materials Project"}, "ground_state": {"method": "r²SCAN", "program": "our DFT code", "energy_above_hull_meV_per_atom": 0}, "notes_on_the_results": {"notes": ["By their coarse meshes of k-points, the list's energies can be several meV off.", "Spins are opposed in all of the Cr–Cr pairs at 2.44 Å. The spins form alternating (010) layers, 1.9 to 3.9 Å apart.", "This is the lowest state found from 20 collinear starts. The list's distances and energies, per Cr, are from rougher runs with fewer k-points, on the structure relaxed from parallel spins. With the two compared states relaxed and with the full k-points, this state lies 263 meV per Cr below parallel spins. The list leaves out further states, from −92 up."]}}